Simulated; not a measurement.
{"formula": "InZr4S8", "space_group": "R-3m", "property": "Bader charges", "method": {"name": "r²SCAN+rVV10, with Bader's analysis of the density", "program": "our DFT code", "known_error": "In our tests on over 100 crystals, our DFT code's and VASP's mean charges of an element differed by 0.01 e in the median, and by about 0.3 e at most, in perchlorates, where our DFT code's match a calculation with all the electrons."}, "notes": ["A Bader charge is not an oxidation state: in a salt it's usually smaller, and in an alloy it also counts how the atoms share the space.", "Our own script averages the atoms' charges, and gives any maximum of the density on a bond between two like atoms of a non-metal or metalloid to those atoms.", "Electrons between the atoms, as in an electride, count as an atom's unless the density has a maximum there."], "structure": {"cell": {"a": 7.27, "c": 21.219}, "sites": [["In", "3a", 0, 0, 0], ["Zr", "3b", 0, 0, 0.5], ["Zr", "9d", 0.5, 0, 0.5], ["S", "6c", 0, 0, 0.2359], ["S", "18h", 0.1671, 0.8329, 0.5709]], "relaxed_in": "r²SCAN+rVV10", "starting_structure": "a calculated one from the Alexandria database"}, "values": {"mean_charges_e": {"In": 0.94, "Zr": 2.09, "S": -1.16}, "mean_basin_volumes_Å3": {"In": 24.6, "Zr": 12.6, "S": 30.0}}, "ground_state": {"method": "r²SCAN+rVV10", "program": "our DFT code", "energy_above_hull_meV_per_atom": 26, "magnetic_order": "none"}, "notes_on_the_results": {"notes": ["The basins leave out 3% of the cell, where the density is under 0.001 electrons per bohr³."]}, "run_times": {"this_property": ["Our DFT code, r²SCAN+rVV10 single point with Bader charges (13 atoms, 320 k-points): 13 s on 16 vCPUs (AMD EPYC)."]}}